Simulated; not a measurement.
{"formula": "La11In6Ge4", "space_group": "I4/mmm", "property": "electric field gradients and quadrupole couplings", "method": {"name": "r²SCAN", "program": "dft", "known_error": "These runs use the DFT code's usual PAW data, as the ground state did."}, "notes": ["The gradients are for atoms at rest. Vzz is the tensor's principal value of largest size. A coupling is the size of eQVzz/h, for the isotope's tabulated quadrupole moment Q (Stone, IAEA, INDC(NDS)-0833, 2021). A site's number counts its element's sites in the structure's order.", "Spin–orbit coupling is left out, which can move the gradients at and beside In. In our tests it moved some heavy elements' by next to nothing, and Bi's in Bi₂Se₃ by over half.", "The gradients are those of the magnetic state, whose order, uneven filling of the orbitals or slight distortion can give a site a gradient or an asymmetry that the structure's symmetry forbids. Where it makes a site's atoms differ, the largest is given. An NQR line leaves out the hyperfine field of that order, which would split it."], "caution": "Some of these results are doubtful; see the notes after them.", "values": {"sites": {"La1": {"Vzz_1e21_V_per_m2": 3.75, "asymmetry": 0.0, "isotope": "139La", "quadrupole_coupling_size_MHz": 18.7, "highest_NQR_line_MHz": 4.0}, "La2": {"Vzz_1e21_V_per_m2": -14.4, "asymmetry": 0.24, "isotope": "139La", "quadrupole_coupling_size_MHz": 71.6, "highest_NQR_line_MHz": 15.3}, "La3": {"Vzz_1e21_V_per_m2": -4.38, "asymmetry": 0.61, "isotope": "139La", "quadrupole_coupling_size_MHz": 21.8, "highest_NQR_line_MHz": 4.49}, "La4": {"Vzz_1e21_V_per_m2": 16.9, "asymmetry": 0.19, "isotope": "139La", "quadrupole_coupling_size_MHz": 84.1, "highest_NQR_line_MHz": 18.0}, "In1": {"Vzz_1e21_V_per_m2": 4.36, "asymmetry": 0.0, "Vzz_axis": "at right angles to c", "isotope": "115In", "quadrupole_coupling_size_MHz": 81.3, "highest_NQR_line_MHz": 13.6}, "In2": {"Vzz_1e21_V_per_m2": 16.3, "asymmetry": 0.24, "Vzz_axis": "towards a neighbouring In", "isotope": "115In", "quadrupole_coupling_size_MHz": 304, "highest_NQR_line_MHz": 50.4}, "Ge1": {"Vzz_1e21_V_per_m2": -1.37, "asymmetry": 0.0, "isotope": "73Ge", "quadrupole_coupling_size_MHz": 6.47, "highest_NQR_line_MHz": 1.08}, "Ge2": {"Vzz_1e21_V_per_m2": 5.46, "asymmetry": 0.0, "isotope": "73Ge", "quadrupole_coupling_size_MHz": 25.9, "highest_NQR_line_MHz": 4.31}, "Ge3": {"Vzz_1e21_V_per_m2": -2.11, "asymmetry": 0.16, "isotope": "73Ge", "quadrupole_coupling_size_MHz": 10.0, "highest_NQR_line_MHz": 1.66}}}, "structure": {"cell": {"a": 12.236, "c": 17.004}, "sites": [["La", "4e", 0, 0, 0.3397], ["La", "8h", 0.1671, 0.1671, 0], ["La", "16n", 0, 0.2517, 0.1892], ["La", "16n", 0, 0.3446, 0.4043], ["In", "8h", 0.3728, 0.3728, 0], ["In", "16m", 0.2077, 0.2077, 0.3298], ["Ge", "4d", 0, 0.5, 0.25], ["Ge", "4e", 0, 0, 0.1254], ["Ge", "8i", 0.344, 0, 0]], "relaxed_in": "r²SCAN", "starting_structure": "a calculated one from the Open Quantum Materials Database"}, "ground_state": {"method": "r²SCAN", "program": "dft", "energy_above_hull_meV_per_atom": 9, "magnetic_order": "ferromagnetic", "kind_of_order_is_decided_in_this_method": false}, "notes_on_the_results": {"notes": ["At In1, a coarser mesh of k-points changes the gradient by 8%.", "By Löwdin's projections in the DFT code, In1's p orbital along the axis of Vzz holds 0.69 electrons, and the two across it 0.74 each on average; In2's p orbital along the axis of Vzz holds 0.62 electrons, and the two across it 0.87 each on average. These counts move charge from anions to cations, so they compare only between sites with like neighbours, and to about 0.03 electron. In our tests such counts followed large changes of a gradient, but not always those of about 10%.", "At La1, La2, La3, La4, Ge1, Ge2 and Ge3, a coarser mesh of k-points may change the gradient by up to a quarter, or by 0.04 × 10²¹ V/m² where it is small.", "The remaining notes are on the crystal's structure and ground state.", "The magnetic order is undecided, since a rougher run with opposed spins, which are slight within the atomic spheres, ended near or below parallel spins and wasn't followed up. DFT often gives a metal weak moments that the real one lacks, so this one's may not be real."]}, "run_times": {"this_property": ["r²SCAN single point with electric field gradients (42 atoms, 75 k-points, spin-polarised): 3.1 min on 16 vCPUs (Intel Xeon).", "r²SCAN single point with electric field gradients on a coarser k-mesh as a check (42 atoms, 45 k-points, spin-polarised): 6.3 min on 16 vCPUs (Intel Xeon).", "r²SCAN single point (42 atoms, 75 k-points, spin-polarised): 4.0 min on 16 vCPUs (AMD EPYC).", "Together these used 3.6 vCPU-hours."]}}